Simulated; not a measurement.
{"formula": "Sr2NiPd", "space_group": "R3m", "property": "one free layer's structure and bands, and the energy to peel it off the crystal", "method": {"name": "r²SCAN+rVV10", "program": "dft", "known_error": "Layers with moments or a Hubbard U are all but untested against measurement, and in our tests of r²SCAN+rVV10 on others its exfoliation energies lay within the wide scatter of measurements for three crystals and 35% under the one measurement for a fourth, and of gapless layers only graphene has been compared, whose work function it put 0.3 eV too low."}, "notes": ["The layer's values leave out spin–orbit coupling.", "The free layer keeps the order of spins that it has within the crystal, though the crystal as a whole is antiferromagnetic, and no other was tried.", "r²SCAN can give a metal moments that the real one lacks, so the layer's may be false, and so may the bands that it has with them.", "The layer was relaxed with about 14 Å of vacuum between its images, keeping its symmetry, and wasn't tested for distortions or unstable vibrations. Its cell is converged to about 0.3% by its stress, with any steps made between relaxations in fixed cells.", "The space group and the ground state are the bulk crystal's, as are the sizes of the errors in the later notes, though their warnings about the method hold for the layer too."], "caution": "Some of these results are doubtful; see the notes after them.", "values": {"exfoliation_energy_meV_per_Å2": 46.4, "exfoliation_energy_meV_per_atom": 180, "layer_band_gap_eV": 0.0, "layer_states_at_fermi_level_per_eV_per_atom": 0.54, "layer_work_function_eV": 2.94, "layer_magnetic_order": "ferromagnetic", "layer_net_moment_μB_per_formula_unit": 1.04, "layer_thickness_between_outermost_nuclei_Å": 3.87, "layer_strain_when_freed_percent": 1.0, "layer_spacing_in_the_crystal_Å": 7.87, "shortest_contact_between_layers_Å": 4.59}, "structure": {"free_layer": {"layer_group_in_its_standard_setting": "p-6m2", "cell": {"a": 4.278, "b": 4.278, "gamma": 120.0}, "columns": ["element", "x", "y", "height_Å", "moment_within_its_sphere_μB"], "atoms": [["Sr", 0.0, 0.0, -1.936, -0.01], ["Sr", 0.0, 0.0, 1.936, -0.01], ["Ni", 0.6667, 0.3333, 0.0, -0.51], ["Pd", 0.3333, 0.6667, 0.0, -0.15]], "relaxed_in": "r²SCAN+rVV10"}, "bulk_crystal": {"cell": {"a": 4.235, "c": 23.613}, "sites": [["Sr", "3a", 0, 0, 0], ["Sr", "3a", 0, 0, 0.1688], ["Ni", "3a", 0, 0, 0.4175], ["Pd", "3a", 0, 0, 0.7512]], "relaxed_in": "r²SCAN+rVV10", "starting_structure": "a calculated one from the Alexandria database"}}, "ground_state": {"method": "r²SCAN+rVV10", "program": "dft", "energy_above_hull_meV_per_atom": 80, "magnetic_order": "antiferromagnetic", "kind_of_order_is_decided_in_this_method": false}, "notes_on_the_results": {"notes": ["Those differ slightly, which adds to the error of any difference between the runs, and can by itself fail a check.", "The shortest contact between the crystal's layers is Sr–Sr, which may be partly a chemical bond, unlike those in the van der Waals crystals of our tests.", "The remaining notes are on the crystal's structure and ground state.", "The magnetic order is undecided, since the lowest states are too close to rank with confidence. DFT often gives a metal weak moments that the real one lacks, so this one's may not be real."]}, "run_times": {"this_property": ["r²SCAN+rVV10 single point, 2 runs (8 atoms, 845 k-points, spin-polarised): 56 s to 2.8 min each on 16 vCPUs (AMD EPYC).", "r²SCAN+rVV10 single point, 2 runs (4 atoms, 169 k-points, spin-polarised, cell with vacuum): 63 s to 1.9 min each on 4 vCPUs (AMD EPYC).", "r²SCAN+rVV10 relaxation in a fixed cell, 3 runs (4 atoms, 169 k-points, spin-polarised, cell with vacuum): from 39 s (3 steps) to 50 s (4 steps) on 16 vCPUs (AMD EPYC), summing to 2.2 min.", "r²SCAN+rVV10 single point with band energies (4 atoms, 169 k-points, bands at 90 k-points, spin-polarised, cell with vacuum): 30 s on 16 vCPUs (AMD EPYC).", "Together these used 1.9 vCPU-hours."]}}